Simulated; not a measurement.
{"formula": "CeYTe3", "space_group": "Cmcm", "property": "magnetic ordering temperature, exchange couplings and magnons", "method": {"name": "r²SCAN+rVV10 fit to collinear orders' energies, with a classical Monte Carlo", "program": "The DFT code and UppASD 6.0.2", "known_error": "Our tests had too few crystals with such spins to give its error."}, "notes": ["These values belong to the calculated collinear order, which may well not be the real one, and another order would have others.", "The couplings are from the energies of collinear orders, with the relaxed crystal held. 9 runs were made, in cells of up to 20 atoms. The k-meshes have 36 to 40 points. The order's distortion, which is averaged out of the structure, is left out of these runs too. It lowers the calculated order, so the model can understate that order's stability and its ordering temperature.", "The Curie–Weiss temperature is much rougher than an ordering temperature, and can have the wrong sign where couplings compete.", "With the same couplings, quantum spins S would have mean-field and Curie–Weiss temperatures (S + 1)/S times as large as these classical ones.", "The remaining notes are on the crystal's structure and ground state.", "r²SCAN leaves the 4f electron of trivalent Ce at the Fermi level, which can make an insulator a metal. A partly filled 4f shell has several states in r²SCAN, and a calculation can end in one that is up to 0.1 eV per atom above the lowest.", "Beside the open 4f shell of trivalent Ce, Eu or Yb, the gap in r²SCAN+rVV10 usually opens at the 4f levels, and was 4 to 8 times too narrow in our tests on five oxides.", "With spin–orbit coupling a gap in r²SCAN+rVV10 is usually too narrow, so it needn't be nearer the real one than the gap without.", "r²SCAN+rVV10 can choose the wrong magnetic order, or give one to a crystal that really has none."], "caution": "Some of these results are doubtful; see the notes after them.", "values": {"neel_temperature_K": null}, "structure": {"cell": {"a": 4.329, "b": 14.207, "c": 10.812}, "sites": [["Ce", "4c", 0, 0.2494, 0.25], ["Y", "4a", 0, 0, 0], ["Te", "4c", 0, 0.9112, 0.25], ["Te", "8f", 0, 0.3545, 0.5638]], "relaxed_in": "r²SCAN+rVV10", "starting_structure": "a calculated one from the Open Quantum Materials Database"}, "ground_state": {"method": "r²SCAN+rVV10", "program": "dft", "energy_above_hull_meV_per_atom": 12, "magnetic_order": "antiferromagnetic", "kind_of_order_is_decided_in_this_method": false}, "notes_on_the_results": {"notes": ["Because of the f moments of Ce, none of the figures below is given as a value.", "They are fitted to E = −Σ J e·e over pairs of unit vectors, so a positive J favours parallel spins. There are 3 couplings, out to 7.4 Å, which take in those of longer bonds. The model lacks a coupling between spins two steps apart along a row of neighbours, at 8.7 Å, which no order in a merely doubled cell can show. The fit misses the energies by 0.06 meV per spin, where those energies span 2.4 meV per spin. So large a misfit could hide weak couplings that matter, so the results are rough. The spins are Ce 1.0 μB, by the orders' net moments. Spin–orbit coupling is left out, and the functional describes the f moments of Ce badly, so what follows may be far from the truth.", "The chief couplings in meV, each with the first atom's number of such neighbours and how their spins lie: Ce–Ce +1.01 (2 at 4.33 Å, parallel), −0.04 (4 at 5.82 Å, opposed), +0.17 (4 at 7.43 Å, parallel).", "All of one atom's couplings add up to: Ce +2.86 meV. In such a sum each counts as positive where it favours this order. In the model, parallel spins lie 0.16 meV per spin above this order, with the structure held.", "In the model this order is stable against every small turn, so no spiral, canting or other order lies lower. But the coupling that the model lacks, two steps along a row, can turn such an order into a spiral, and usually lowers the ordering temperature. So a spiral isn't ruled out for the crystal.", "In a classical Monte Carlo (UppASD) it orders at 6.4 K, against 11 K in mean field. The Curie–Weiss temperature is +9.8 K for these classical spins.", "Magnons, by UppASD's linear spin-wave theory without anisotropy: their band is 9.8 meV wide, and long waves travel at 0.79 km/s in the fastest direction and 0.26 in the slowest.", "The remaining notes are on the crystal's structure and ground state.", "The magnetic order is undecided, since the lowest states are too close to rank with confidence.", "The gap depends on the order: in r²SCAN+rVV10 and on the same k-points, another state, with a net moment of 1.0 μB per formula unit, has a gap that is 0.07 eV narrower.", "A distortion to a lower symmetry shifts atoms by up to 0.02 Å, which is averaged out in the structure that is given."]}, "run_times": {"this_property": ["r²SCAN+rVV10 single point, 9 runs (20 atoms, spin-polarised): from 81 s (40 k-points) to 12 min (36 k-points) on 16 vCPUs, summing to 36 min.", "UppASD, classical Heisenberg Monte Carlo temperature scan with the model's ground state and spin waves (4 spins and 20 couplings per cell, supercells of some thousands of spins): 30 s on 16 vCPUs (AMD EPYC).", "Together these used 9.6 vCPU-hours."]}}